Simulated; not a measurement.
{"film": "phosphosilicate glass with one P to eight Si", "gas": "HCl", "bond": "P=O", "reaction": "P=O + HCl → P(Cl)–OH, an addition that leaves a single bond", "method": "Plane-wave PAW DFT in VASP 6.6.1, at Γ, in fixed periodic cells with one molecule and no spin. The learned potential PET-MAD, with D3(BJ), proposed paths from each bond's roomiest sides, chose the bonds that DFT repeats, and chose the optimiser's steps. r²SCAN+rVV10 converged every minimum and saddle on its own forces at 400 eV, and relaxed down both sides of each saddle. Vibrations, and the energies that an outcome or a doubt quotes, are also at those settings. The other energies are single points at those structures, at 600 eV and with harder PAW datasets for most non-metals, in r²SCAN+rVV10, r²SCAN, rev-vdW-DF2 and PBE0-D3(BJ), of which the last three may prefer other structures. The top and the products were also tried as a triplet and with opposed spins, in r²SCAN+rVV10.", "cells": "The film is modelled by 5 periodic cells, with no surface, which were chosen from 12 for a low energy and a wide gap. Each was built from chosen groups, with no dangling bond, by Wooten, Winer and Weaire's bond switching on our own rough springs, at a chosen 2.2 g/cm³, so its chemistry is assumed, and a deposited film has more defects. The learned potential PET-MAD-S 1.6 then relaxed each, with or without a brief anneal, and kept whichever of 50 or more local disturbances lowered it, and r²SCAN+rVV10 relaxed it to zero stress. This record uses 5 of them, with their atoms relaxed again in VASP.", "atoms_in_a_cell": {"Si": 32, "P": 4, "O": 74}, "check_against_measurements": "These reactions missed our check against the literature, which is thin, and covers only H₂O and H₂ at Si–O, Ge–O, Si–Si and Si–N. With zero-point energies, r²SCAN+rVV10's lowest energies of reaction were 0.5 to 1.6 eV under four measured enthalpies, in silica, a sodium silicate and amorphous silicon, with one sign right. That mean error of 1.1 eV, or 530% of their size, misses both our first mark of 35% and the looser 0.3 eV that replaced it. Looking afterwards, we found each measured value between our lowest and typical ones, so these quickly made cells' most strained bonds are probably weaker than those that such measurements see. Only two of three measured orders were right, as H₂ came out harder to free from silicon than from its nitride. Two barriers met their mark of 25% on average, which says little: H₂'s release from silicon was 36% too high, and SiO₂'s typical barrier for H₂O matched a value that a model only extrapolates from the growth of cracks.", "known_errors": "In 14 such reactions of small molecules, all four functionals put the top too low against CCSD(T), by 0.16 to 0.23 eV on average (12 to 18%). So their agreement doesn't bound the error, and a rate may be 10³ to 10⁴ times too high at 25 °C, though tunnelling would raise the true one. Their energies of reaction were 0.03 to 0.05 eV off (4 to 8%). At 26 bonds in films, none of them a sulphide or selenide, our second DFT code agreed in r²SCAN+rVV10 to about 0.01 eV (1 to 2%). So did a 2×2×2 mesh, but for In₂O₃ and silicon's Si–Si, where it was 0.05 to 0.08 eV higher (3 to 13%). The search can miss the molecule's lowest pose near a bond, which leaves a barrier too low. The rest is by the learned potential. In a cell twice as wide, tops moved by 0.05 eV on average (3%) and products by 0.08 eV (13%), mostly down. The choice of random bonds leaves a typical value unsure by about 0.2 eV (11% of a top, and 27% of an energy of reaction), and a lowest value depends on these cells' few most strained bonds. In eight cases of silicon's compounds with no metal, a search with twice the effort moved no lowest or median top or energy of reaction by over 0.07 eV (7% of their mean size).", "definitions": "The molecule H–Y splits across one of the film's bonds M–X, to give M–Y and X–H. Here M is P, X is O, and Y is the molecule's Cl. Energies over the free gas include the strain of making room in a cell of fixed volume, which a surface would spare, and which can outweigh the bonds' own energies in a dense film or for a large molecule. The molecule reacts alone, inside the film. A second molecule, a surface, a charge or a radical can lower the barrier greatly. Other reactions, as where H goes to an atom that isn't bonded to M, weren't searched, and may be easier or end lower. These products too may lie lower once they have moved further apart. The top is the path's highest saddle, and the barrier counts from the lowest minimum found before it, which is usually the intact molecule near the bond or bound to M. Its way through the film to that minimum isn't included, and may be the slower step. The potential also proposed other forms of the molecule and of the products near the path's two ends, and the ways between those and the path weren't followed. The energy of reaction is that of the products' lowest form found. Where the film relaxed lower once the gas was taken away, energies count from that. Rates are for one bond, by harmonic transition-state theory, with no tunnelling or back reaction. Only the molecule, M, X and X's own H vibrate, none more softly than 60 cm⁻¹. A prefactor goes with the barrier as given, and so holds the zero-point term. The rate at 1 bar is the rate once there times the chance that a molecule is there, in equilibrium with an ideal gas, and free energies have each gas at 1 bar. The film needn't last at these temperatures.", "search": "The cells have 20 such bonds. The potential searched 20 at random. At the random ones it found a saddle at 16 and products that didn't last at 4. Those counts aren't DFT's. The additions with which this gas's paths at P–O begin were tried too. The run times include the searches at P–O, for this gas and for like ones, and count these tries among those from other gases' saddles. A bond's products may be those of another path there, with Y on another side of P. ", "summary_eV": {"the lowest top over the free gas": {"r²SCAN+rVV10": 0.71, "r²SCAN": 1.04, "rev-vdW-DF2": 0.69, "PBE0-D3(BJ)": 0.83, "note": "M and X stay bonded."}, "the barrier at the bond with the lowest top": {"r²SCAN+rVV10": 1.1, "r²SCAN": 1.13, "rev-vdW-DF2": 0.94, "PBE0-D3(BJ)": 1.15, "note": "M and X stay bonded."}, "the lowest energy of reaction": {"r²SCAN+rVV10": 0.47, "r²SCAN": 0.77, "rev-vdW-DF2": 0.5, "PBE0-D3(BJ)": 0.49, "note": "M and X stay bonded."}, "a typical top over the free gas": {"r²SCAN+rVV10": 0.99, "r²SCAN": 1.28, "rev-vdW-DF2": 1.01, "PBE0-D3(BJ)": 1.03, "note": "It's over 3 bonds. M and X stay bonded at 3 of them. A doubt at one of them: The path's own end is only 0.09 eV under its top, so the way on to the products' lowest form may pass higher. A doubt at one of them: The path's stretches weren't all joined by saddles' own descents, so it may have a further hump. A doubt at one of them: The path's stretches weren't all joined by saddles' own descents, so it may have a further hump."}, "a typical barrier": {"r²SCAN+rVV10": 1.12, "r²SCAN": 1.11, "rev-vdW-DF2": 1.02, "PBE0-D3(BJ)": 1.08, "note": "It's over 3 bonds. M and X stay bonded at 3 of them. A doubt at one of them: The path's own end is only 0.09 eV under its top, so the way on to the products' lowest form may pass higher. A doubt at one of them: The path's stretches weren't all joined by saddles' own descents, so it may have a further hump. A doubt at one of them: The path's stretches weren't all joined by saddles' own descents, so it may have a further hump."}, "a typical energy of reaction": {"r²SCAN+rVV10": 0.81, "r²SCAN": 1.11, "rev-vdW-DF2": 0.82, "PBE0-D3(BJ)": 0.86, "note": "It's over 3 bonds. M and X stay bonded at 3 of them."}}, "methods_agree_on": {"the sign of the lowest energy of reaction": true, "the sign of a typical energy of reaction": true, "the order of the bonds' tops": false, "the order of their energies of reaction": true}, "bonds": [{"cell": 1, "atoms_M_and_X": [33, 107], "chosen_for": "low products", "outcome": "The path has one saddle. With the rest of the film held, the reacting atoms have no unstable vibration at the top, so their softest stands in for it, and any rate is rougher. The products' lowest form is 0.15 eV under the path's own end. M and X stay bonded in the products.", "over_the_free_gas_and_the_bare_film_eV": {"top": {"r²SCAN+rVV10": 0.87, "r²SCAN": 1.19, "rev-vdW-DF2": 0.96, "PBE0-D3(BJ)": 0.98}}, "r²SCAN+rVV10": {"zero-point_energies_to_add_eV": {"before the top": 0.08, "top": 0.12, "products": 0.16}, "bare_film": {"M's_neighbours_Å": "O 1.45, O 1.55, O 1.58, O 1.60", "X's_neighbours_Å": "P 1.45", "distances_Å": {"M–X": 1.45}, "Bader_charges": {"M": 3.76, "X": -1.44}, "gap_at_Γ_eV": {"r²SCAN+rVV10": 5.77, "PBE0-D3(BJ)": 7.79}}, "before the top": {"distances_Å": {"M–X": 1.47, "M–Y": 3.03, "Y–H": 1.36, "X–H": 1.51}, "Bader_charges": {"M": 3.78, "X": -1.43, "Y": -0.47, "H": 0.44}, "Y's_neighbours_Å": "H 1.36", "gap_at_Γ_eV": {"r²SCAN+rVV10": 5.22, "PBE0-D3(BJ)": 7.17}}, "top": {"distances_Å": {"M–X": 1.54, "M–Y": 2.71, "Y–H": 1.93, "X–H": 1.01}, "Bader_charges": {"M": 3.76, "X": -1.42, "Y": -0.7, "H": 0.67}, "gap_at_Γ_eV": {"r²SCAN+rVV10": 4.74, "PBE0-D3(BJ)": 6.58}}, "products": {"distances_Å": {"M–X": 1.56, "M–Y": 2.16, "Y–H": 3.56, "X–H": 0.99}, "Bader_charges": {"M": 3.6, "X": -1.41, "Y": -0.6, "H": 0.68}, "Y's_neighbours_Å": "P 2.16", "gap_at_Γ_eV": {"r²SCAN+rVV10": 5.5, "PBE0-D3(BJ)": 7.46}}, "atoms_about_M_at_the_top_Å": "P(M) 0.00 0.00 0.00; O 0.05 -1.50 0.30; O(X) 0.83 0.60 -1.14; O -1.43 0.57 0.18; O 0.77 0.63 1.21; H(H) 0.47 0.18 -1.99; Cl(Y) -0.92 -1.12 -2.29; P 1.01 -0.07 2.64; Si -1.01 -2.80 0.29; O -2.40 1.33 -2.01; O 3.46 1.51 -0.52; O -0.86 1.51 -4.19; O 1.34 -1.97 -4.01; O -2.92 -0.17 -4.28; O -2.59 -2.74 -3.97; P -2.40 -1.57 -4.81", "rates": {"25 °C": {"log10_prefactor_per_s": 11.9, "log10_rate_at_1_bar_per_s": -11.7, "its_range_over_the_methods": [-17.1, -11.7], "free_energy_of_reaction_eV": 1.25}, "400 °C": {"log10_prefactor_per_s": 12.4, "log10_rate_at_1_bar_per_s": -2.6, "its_range_over_the_methods": [-5.0, -2.6], "free_energy_of_reaction_eV": 1.86}, "900 °C": {"log10_prefactor_per_s": 12.6, "log10_rate_at_1_bar_per_s": 0.6, "its_range_over_the_methods": [-0.8, 0.6], "free_energy_of_reaction_eV": 2.66}}}, "doubts": ["Some of these results are doubtful; see the notes after them."], "notes_on_the_results": {"doubts": ["The path's own end is only 0.09 eV under its top, so the way on to the products' lowest form may pass higher."]}}, {"cell": 1, "atoms_M_and_X": [34, 108], "chosen_for": "a low top", "outcome": "The path has one saddle. With the rest of the film held, the reacting atoms have no unstable vibration at the top, so their softest stands in for it, and any rate is rougher. The products' lowest form is 0.09 eV under the path's own end. M and X are still bonded at the path's end, so any barrier to their parting isn't included.", "over_the_free_gas_and_the_bare_film_eV": {"before the top": {"r²SCAN+rVV10": -0.18, "r²SCAN": 0.13, "rev-vdW-DF2": -0.04, "PBE0-D3(BJ)": -0.08}, "top": {"r²SCAN+rVV10": 0.78, "r²SCAN": 1.1, "rev-vdW-DF2": 0.74, "PBE0-D3(BJ)": 0.9}}, "barrier_eV": {"r²SCAN+rVV10": 0.95, "r²SCAN": 0.97, "rev-vdW-DF2": 0.79, "PBE0-D3(BJ)": 0.99}, "r²SCAN+rVV10": {"zero-point_energies_to_add_eV": {"before the top": 0.06, "top": 0.15, "products": 0.18}, "bare_film": {"M's_neighbours_Å": "O 1.45, O 1.55, O 1.57, O 1.58", "X's_neighbours_Å": "P 1.45", "distances_Å": {"M–X": 1.45}, "Bader_charges": {"M": 3.77, "X": -1.47}, "gap_at_Γ_eV": {"r²SCAN+rVV10": 5.77, "PBE0-D3(BJ)": 7.79}}, "before the top": {"distances_Å": {"M–X": 1.48, "M–Y": 3.63, "Y–H": 1.37, "X–H": 1.4}, "Bader_charges": {"M": 3.79, "X": -1.45, "Y": -0.54, "H": 0.48}, "Y's_neighbours_Å": "H 1.37", "gap_at_Γ_eV": {"r²SCAN+rVV10": 5.07, "PBE0-D3(BJ)": 6.89}}, "top": {"distances_Å": {"M–X": 1.65, "M–Y": 2.18, "Y–H": 2.28, "X–H": 0.97}, "Bader_charges": {"M": 3.53, "X": -1.38, "Y": -0.55, "H": 0.65}, "gap_at_Γ_eV": {"r²SCAN+rVV10": 5.35, "PBE0-D3(BJ)": 7.25}}, "products": {"distances_Å": {"M–X": 2.49, "M–Y": 1.97, "Y–H": 3.58, "X–H": 0.98}, "Bader_charges": {"M": 3.6, "X": -1.45, "Y": -0.58, "H": 0.65}, "Y's_neighbours_Å": "P 1.97", "other_bonds_changed": {"made": {"Si–O(X)": 1}}, "gap_at_Γ_eV": {"r²SCAN+rVV10": 5.32, "PBE0-D3(BJ)": 7.36}}, "atoms_about_M_at_the_top_Å": "P(M) 0.00 0.00 0.00; O 1.33 0.12 -0.83; O -0.67 1.46 0.14; O -1.00 -0.32 -1.23; O(X) 0.59 0.20 1.52; Cl(Y) -0.22 -2.09 0.59; H(H) 0.98 -0.63 1.87; Si -0.10 2.82 0.85; O 3.50 -0.37 0.63; O -0.05 2.71 2.47; O -1.64 -2.81 -1.95; O 1.53 -2.10 3.44; Si 1.18 -1.14 4.69; O 2.18 0.14 4.48", "rates": {"25 °C": {"log10_prefactor_per_s": 10.8, "log10_rate_once_there_per_s": -5.3, "log10_rate_at_1_bar_per_s": -10.6, "its_range_over_the_methods": [-16.1, -10.0]}, "400 °C": {"log10_prefactor_per_s": 11.7, "log10_rate_once_there_per_s": 4.6, "log10_rate_at_1_bar_per_s": -2.1, "its_range_over_the_methods": [-4.6, -1.9]}, "900 °C": {"log10_prefactor_per_s": 12.0, "log10_rate_once_there_per_s": 7.9, "log10_rate_at_1_bar_per_s": 0.9, "its_range_over_the_methods": [-0.5, 1.0]}}}}, {"cell": 2, "atoms_M_and_X": [35, 109], "chosen_for": "being typical", "outcome": "The path has one saddle. The barrier counts from another minimum of the molecule's, which lies 0.08 eV under the path's start. With the rest of the film held, the reacting atoms have no unstable vibration at the top, so their softest stands in for it, and any rate is rougher. The products' lowest form is 0.19 eV under the path's own end. M and X stay bonded in the products.", "over_the_free_gas_and_the_bare_film_eV": {"before the top": {"r²SCAN+rVV10": -0.33, "r²SCAN": -0.04, "rev-vdW-DF2": -0.22, "PBE0-D3(BJ)": -0.27}, "top": {"r²SCAN+rVV10": 1.0, "r²SCAN": 1.26, "rev-vdW-DF2": 0.96, "PBE0-D3(BJ)": 1.01}, "products": {"r²SCAN+rVV10": 0.72, "r²SCAN": 1.01, "PBE0-D3(BJ)": 0.79}}, "barrier_eV": {"r²SCAN+rVV10": 1.32, "r²SCAN": 1.29, "rev-vdW-DF2": 1.18, "PBE0-D3(BJ)": 1.28}, "r²SCAN+rVV10": {"zero-point_energies_to_add_eV": {"before the top": 0.06, "top": 0.14, "products": 0.16}, "bare_film": {"M's_neighbours_Å": "O 1.45, O 1.57, O 1.57, O 1.58", "X's_neighbours_Å": "P 1.45", "distances_Å": {"M–X": 1.45}, "Bader_charges": {"M": 3.76, "X": -1.47}, "gap_at_Γ_eV": {"r²SCAN+rVV10": 5.94, "PBE0-D3(BJ)": 7.93}}, "before the top": {"distances_Å": {"M–X": 1.47, "M–Y": 3.88, "Y–H": 1.36, "X–H": 1.43}, "Bader_charges": {"M": 3.79, "X": -1.46, "Y": -0.52, "H": 0.48}, "Y's_neighbours_Å": "H 1.36", "gap_at_Γ_eV": {"r²SCAN+rVV10": 5.35, "PBE0-D3(BJ)": 7.11}}, "top": {"distances_Å": {"M–X": 1.64, "M–Y": 2.12, "Y–H": 2.36, "X–H": 0.97}, "Bader_charges": {"M": 3.55, "X": -1.36, "Y": -0.56, "H": 0.63}, "gap_at_Γ_eV": {"r²SCAN+rVV10": 5.58, "PBE0-D3(BJ)": 7.49}}, "products": {"distances_Å": {"M–X": 1.59, "M–Y": 2.22, "Y–H": 3.55, "X–H": 0.98}, "Bader_charges": {"M": 3.59, "X": -1.38, "Y": -0.59, "H": 0.65}, "Y's_neighbours_Å": "P 2.22", "gap_at_Γ_eV": {"r²SCAN+rVV10": 5.09, "PBE0-D3(BJ)": 6.89}}, "rates": {"25 °C": {"log10_prefactor_per_s": 10.6, "log10_rate_once_there_per_s": -11.7, "log10_rate_at_1_bar_per_s": -14.3, "its_range_over_the_methods": [-18.7, -13.7], "free_energy_of_reaction_eV": 1.32}, "400 °C": {"log10_prefactor_per_s": 11.5, "log10_rate_once_there_per_s": 1.6, "log10_rate_at_1_bar_per_s": -3.7, "its_range_over_the_methods": [-5.7, -3.5], "free_energy_of_reaction_eV": 1.9}, "900 °C": {"log10_prefactor_per_s": 11.8, "log10_rate_once_there_per_s": 6.1, "log10_rate_at_1_bar_per_s": 0.0, "its_range_over_the_methods": [-1.2, 0.1], "free_energy_of_reaction_eV": 2.66}}}, "doubts": ["Some of these results are doubtful; see the notes after them."], "notes_on_the_results": {"doubts": ["The path's own end is only 0.09 eV under its top, so the way on to the products' lowest form may pass higher."]}}, {"cell": 3, "atoms_M_and_X": [36, 110], "chosen_for": "being typical", "outcome": "The path has one saddle. The barrier counts from another minimum of the molecule's, which lies 0.07 eV under the path's start. With the rest of the film held, the reacting atoms have no unstable vibration at the top, so their softest stands in for it, and any rate is rougher. M and X stay bonded in the products.", "over_the_free_gas_and_the_bare_film_eV": {"before the top": {"r²SCAN+rVV10": 0.09, "r²SCAN": 0.39, "rev-vdW-DF2": 0.23, "PBE0-D3(BJ)": 0.14}, "top": {"r²SCAN+rVV10": 1.07, "r²SCAN": 1.37, "rev-vdW-DF2": 1.1, "PBE0-D3(BJ)": 1.11}, "products": {"r²SCAN+rVV10": 0.83, "r²SCAN": 1.14, "rev-vdW-DF2": 0.85, "PBE0-D3(BJ)": 0.86}}, "barrier_eV": {"r²SCAN+rVV10": 0.98, "r²SCAN": 0.98, "rev-vdW-DF2": 0.87, "PBE0-D3(BJ)": 0.97}, "r²SCAN+rVV10": {"zero-point_energies_to_add_eV": {"before the top": 0.06, "top": 0.15, "products": 0.16}, "bare_film": {"M's_neighbours_Å": "O 1.45, O 1.57, O 1.57, O 1.58", "X's_neighbours_Å": "P 1.45", "distances_Å": {"M–X": 1.45}, "Bader_charges": {"M": 3.75, "X": -1.46}, "gap_at_Γ_eV": {"r²SCAN+rVV10": 5.85, "PBE0-D3(BJ)": 7.85}}, "before the top": {"distances_Å": {"M–X": 1.47, "M–Y": 3.42, "Y–H": 1.36, "X–H": 1.51}, "Bader_charges": {"M": 3.77, "X": -1.44, "Y": -0.5, "H": 0.46}, "Y's_neighbours_Å": "H 1.36", "gap_at_Γ_eV": {"r²SCAN+rVV10": 5.38, "PBE0-D3(BJ)": 7.22}}, "top": {"distances_Å": {"M–X": 1.61, "M–Y": 2.2, "Y–H": 2.25, "X–H": 0.97}, "Bader_charges": {"M": 3.55, "X": -1.39, "Y": -0.58, "H": 0.66}, "gap_at_Γ_eV": {"r²SCAN+rVV10": 5.39, "PBE0-D3(BJ)": 7.29}}, "products": {"distances_Å": {"M–X": 1.65, "M–Y": 2.09, "Y–H": 2.35, "X–H": 0.97}, "Bader_charges": {"M": 3.53, "X": -1.4, "Y": -0.55, "H": 0.66}, "Y's_neighbours_Å": "P 2.09", "gap_at_Γ_eV": {"r²SCAN+rVV10": 5.62, "PBE0-D3(BJ)": 7.64}}, "rates": {"25 °C": {"log10_prefactor_per_s": 10.9, "log10_rate_once_there_per_s": -5.7, "log10_rate_at_1_bar_per_s": -15.6, "its_range_over_the_methods": [-20.8, -15.6], "free_energy_of_reaction_eV": 1.42}, "400 °C": {"log10_prefactor_per_s": 11.8, "log10_rate_once_there_per_s": 4.4, "log10_rate_at_1_bar_per_s": -4.4, "its_range_over_the_methods": [-6.7, -4.4], "free_energy_of_reaction_eV": 2.01}, "900 °C": {"log10_prefactor_per_s": 12.1, "log10_rate_once_there_per_s": 7.8, "log10_rate_at_1_bar_per_s": -0.5, "its_range_over_the_methods": [-1.8, -0.5], "free_energy_of_reaction_eV": 2.77}}}, "doubts": ["Some of these results are doubtful; see the notes after them."], "notes_on_the_results": {"doubts": ["The path's stretches weren't all joined by saddles' own descents, so it may have a further hump."]}}, {"cell": 4, "atoms_M_and_X": [33, 107], "chosen_for": "low products", "outcome": "The path has one saddle. M and X stay bonded in the products.", "over_the_free_gas_and_the_bare_film_eV": {"before the top": {"r²SCAN+rVV10": -0.39, "r²SCAN": -0.09, "rev-vdW-DF2": -0.24, "PBE0-D3(BJ)": -0.34}, "top": {"r²SCAN+rVV10": 0.72, "r²SCAN": 1.02, "rev-vdW-DF2": 0.77, "PBE0-D3(BJ)": 0.77}, "products": {"r²SCAN+rVV10": 0.47, "r²SCAN": 0.77, "rev-vdW-DF2": 0.5, "PBE0-D3(BJ)": 0.49}}, "barrier_eV": {"r²SCAN+rVV10": 1.11, "r²SCAN": 1.12, "rev-vdW-DF2": 1.02, "PBE0-D3(BJ)": 1.1}, "r²SCAN+rVV10": {"zero-point_energies_to_add_eV": {"before the top": 0.07, "top": 0.11, "products": 0.15}, "top's_imaginary_wavenumber_with_the_rest_of_the_film_held_per_cm": 490, "bare_film": {"M's_neighbours_Å": "O 1.45, O 1.55, O 1.58, O 1.58", "X's_neighbours_Å": "P 1.45", "distances_Å": {"M–X": 1.45}, "Bader_charges": {"M": 3.76, "X": -1.46}, "gap_at_Γ_eV": {"r²SCAN+rVV10": 5.48, "PBE0-D3(BJ)": 7.51}}, "before the top": {"distances_Å": {"M–X": 1.47, "M–Y": 3.55, "Y–H": 1.33, "X–H": 1.7}, "Bader_charges": {"M": 3.77, "X": -1.46, "Y": -0.44, "H": 0.4}, "Y's_neighbours_Å": "H 1.33", "gap_at_Γ_eV": {"r²SCAN+rVV10": 5.51, "PBE0-D3(BJ)": 7.38}}, "top": {"distances_Å": {"M–X": 1.57, "M–Y": 2.31, "Y–H": 3.24, "X–H": 0.97}, "Bader_charges": {"M": 3.61, "X": -1.41, "Y": -0.6, "H": 0.68}, "gap_at_Γ_eV": {"r²SCAN+rVV10": 4.71, "PBE0-D3(BJ)": 6.55}}, "products": {"distances_Å": {"M–X": 1.58, "M–Y": 2.2, "Y–H": 3.57, "X–H": 0.97}, "Bader_charges": {"M": 3.6, "X": -1.36, "Y": -0.59, "H": 0.64}, "Y's_neighbours_Å": "P 2.20", "gap_at_Γ_eV": {"r²SCAN+rVV10": 5.16, "PBE0-D3(BJ)": 7.01}}, "rates": {"25 °C": {"log10_prefactor_per_s": 11.7, "log10_rate_once_there_per_s": -7.0, "log10_rate_at_1_bar_per_s": -8.6, "its_range_over_the_methods": [-13.7, -8.6], "free_energy_of_reaction_eV": 1.05}, "400 °C": {"log10_prefactor_per_s": 12.3, "log10_rate_once_there_per_s": 4.0, "log10_rate_at_1_bar_per_s": -0.8, "its_range_over_the_methods": [-3.1, -0.8], "free_energy_of_reaction_eV": 1.63}, "900 °C": {"log10_prefactor_per_s": 12.5, "log10_rate_once_there_per_s": 7.7, "log10_rate_at_1_bar_per_s": 2.0, "its_range_over_the_methods": [0.7, 2.0], "free_energy_of_reaction_eV": 2.37}}}}, {"cell": 4, "atoms_M_and_X": [34, 108], "chosen_for": "a low top", "outcome": "The path has 2 saddles. M and X stay bonded in the products.", "over_the_free_gas_and_the_bare_film_eV": {"before the top": {"r²SCAN+rVV10": -0.39, "r²SCAN": -0.09, "rev-vdW-DF2": -0.25, "PBE0-D3(BJ)": -0.33}, "top": {"r²SCAN+rVV10": 0.71, "r²SCAN": 1.04, "rev-vdW-DF2": 0.69, "PBE0-D3(BJ)": 0.83}, "products": {"r²SCAN+rVV10": 0.65, "r²SCAN": 0.97, "rev-vdW-DF2": 0.61, "PBE0-D3(BJ)": 0.72}}, "barrier_eV": {"r²SCAN+rVV10": 1.1, "r²SCAN": 1.13, "rev-vdW-DF2": 0.94, "PBE0-D3(BJ)": 1.15}, "r²SCAN+rVV10": {"zero-point_energies_to_add_eV": {"before the top": 0.07, "top": 0.13, "products": 0.16}, "top's_imaginary_wavenumber_with_the_rest_of_the_film_held_per_cm": 34, "each_step's_start,_saddle_and_end_over_the_path's_start,_at_the_search's_settings,_eV": [[0.0, 0.44, 0.18], [0.18, 1.14, 1.09]], "bare_film": {"M's_neighbours_Å": "O 1.45, O 1.55, O 1.55, O 1.59", "X's_neighbours_Å": "P 1.45", "distances_Å": {"M–X": 1.45}, "Bader_charges": {"M": 3.78, "X": -1.47}, "gap_at_Γ_eV": {"r²SCAN+rVV10": 5.48, "PBE0-D3(BJ)": 7.51}}, "before the top": {"distances_Å": {"M–X": 1.46, "M–Y": 3.62, "Y–H": 1.32, "X–H": 1.76}, "Bader_charges": {"M": 3.8, "X": -1.47, "Y": -0.42, "H": 0.41}, "Y's_neighbours_Å": "H 1.32", "gap_at_Γ_eV": {"r²SCAN+rVV10": 5.41, "PBE0-D3(BJ)": 7.29}}, "top": {"distances_Å": {"M–X": 1.58, "M–Y": 2.5, "Y–H": 2.53, "X–H": 1.01}, "Bader_charges": {"M": 3.57, "X": -1.4, "Y": -0.6, "H": 0.68}, "gap_at_Γ_eV": {"r²SCAN+rVV10": 4.52, "PBE0-D3(BJ)": 6.34}}, "products": {"distances_Å": {"M–X": 1.62, "M–Y": 2.21, "Y–H": 2.53, "X–H": 1.0}, "Bader_charges": {"M": 3.51, "X": -1.4, "Y": -0.52, "H": 0.67}, "Y's_neighbours_Å": "P 2.21", "gap_at_Γ_eV": {"r²SCAN+rVV10": 5.1, "PBE0-D3(BJ)": 7.01}}, "atoms_about_M_at_the_top_Å": "P(M) 0.00 0.00 0.00; O 0.75 0.09 -1.37; O(X) 0.74 -1.23 0.65; O -1.23 0.94 -0.34; O 0.64 1.07 0.99; H(H) 0.63 -2.03 0.04; Cl(Y) -1.87 -1.66 -0.10; Si 2.29 0.02 -1.91; O -1.63 -0.18 2.50; Si -2.58 0.86 -1.27; O 0.58 -2.84 -1.34; O -2.40 -0.08 -2.53; O -0.26 -2.57 2.78; Si 1.25 -3.13 2.91; P -0.03 -4.09 -1.78; O 1.59 -3.96 1.55", "rates": {"25 °C": {"log10_prefactor_per_s": 11.2, "log10_rate_once_there_per_s": -7.5, "log10_rate_at_1_bar_per_s": -9.2, "its_range_over_the_methods": [-14.7, -8.9], "free_energy_of_reaction_eV": 1.25}, "400 °C": {"log10_prefactor_per_s": 11.7, "log10_rate_once_there_per_s": 3.4, "log10_rate_at_1_bar_per_s": -1.5, "its_range_over_the_methods": [-4.0, -1.4], "free_energy_of_reaction_eV": 1.86}, "900 °C": {"log10_prefactor_per_s": 11.8, "log10_rate_once_there_per_s": 7.1, "log10_rate_at_1_bar_per_s": 1.2, "its_range_over_the_methods": [-0.2, 1.3], "free_energy_of_reaction_eV": 2.64}}}}, {"cell": 5, "atoms_M_and_X": [36, 110], "chosen_for": "being typical", "outcome": "The path has one saddle. With the rest of the film held, the reacting atoms have no unstable vibration at the top, so their softest stands in for it, and any rate is rougher. M and X stay bonded in the products.", "over_the_free_gas_and_the_bare_film_eV": {"before the top": {"r²SCAN+rVV10": -0.14, "r²SCAN": 0.17, "rev-vdW-DF2": -0.04, "PBE0-D3(BJ)": -0.04}, "top": {"r²SCAN+rVV10": 0.91, "r²SCAN": 1.22, "rev-vdW-DF2": 0.96, "PBE0-D3(BJ)": 0.96}, "products": {"r²SCAN+rVV10": 0.88, "r²SCAN": 1.19, "rev-vdW-DF2": 0.93, "PBE0-D3(BJ)": 0.93}}, "barrier_eV": {"r²SCAN+rVV10": 1.05, "r²SCAN": 1.04, "rev-vdW-DF2": 1.0, "PBE0-D3(BJ)": 1.0}, "r²SCAN+rVV10": {"zero-point_energies_to_add_eV": {"before the top": 0.07, "top": 0.15, "products": 0.16}, "bare_film": {"M's_neighbours_Å": "O 1.45, O 1.56, O 1.57, O 1.58", "X's_neighbours_Å": "P 1.45", "distances_Å": {"M–X": 1.45}, "Bader_charges": {"M": 3.77, "X": -1.46}, "gap_at_Γ_eV": {"r²SCAN+rVV10": 5.32, "PBE0-D3(BJ)": 7.32}}, "before the top": {"distances_Å": {"M–X": 1.47, "M–Y": 3.64, "Y–H": 1.34, "X–H": 1.72}, "Bader_charges": {"M": 3.79, "X": -1.45, "Y": -0.45, "H": 0.42}, "Y's_neighbours_Å": "H 1.34", "gap_at_Γ_eV": {"r²SCAN+rVV10": 5.65, "PBE0-D3(BJ)": 7.55}}, "top": {"distances_Å": {"M–X": 1.64, "M–Y": 2.16, "Y–H": 2.25, "X–H": 0.97}, "Bader_charges": {"M": 3.58, "X": -1.38, "Y": -0.59, "H": 0.65}, "gap_at_Γ_eV": {"r²SCAN+rVV10": 5.43, "PBE0-D3(BJ)": 7.3}}, "products": {"distances_Å": {"M–X": 1.66, "M–Y": 2.1, "Y–H": 2.31, "X–H": 0.97}, "Bader_charges": {"M": 3.57, "X": -1.37, "Y": -0.58, "H": 0.64}, "Y's_neighbours_Å": "P 2.10", "gap_at_Γ_eV": {"r²SCAN+rVV10": 5.47, "PBE0-D3(BJ)": 7.34}}, "atoms_about_M_at_the_top_Å": "P(M) 0.00 0.00 0.00; O 0.15 0.54 1.46; O 0.62 1.19 -0.89; O -1.50 0.49 -0.33; O(X) -0.60 -1.51 0.22; Cl(Y) 1.95 -0.93 -0.02; H(H) 0.10 -2.17 0.30; O -0.15 -1.05 -2.49; Si -2.87 -0.17 -0.88; P -1.26 -2.00 -2.55; O -2.58 -1.45 -1.90; O -0.99 -3.36 -1.86; O 3.34 -3.22 -0.03; O -0.93 -4.86 0.27", "rates": {"25 °C": {"log10_prefactor_per_s": 10.8, "log10_rate_once_there_per_s": -6.9, "log10_rate_at_1_bar_per_s": -13.0, "its_range_over_the_methods": [-18.2, -13.0], "free_energy_of_reaction_eV": 1.48}, "400 °C": {"log10_prefactor_per_s": 11.6, "log10_rate_once_there_per_s": 3.7, "log10_rate_at_1_bar_per_s": -3.2, "its_range_over_the_methods": [-5.5, -3.2], "free_energy_of_reaction_eV": 2.08}, "900 °C": {"log10_prefactor_per_s": 11.8, "log10_rate_once_there_per_s": 7.3, "log10_rate_at_1_bar_per_s": 0.2, "its_range_over_the_methods": [-1.1, 0.2], "free_energy_of_reaction_eV": 2.85}}}, "doubts": ["Some of these results are doubtful; see the notes after them."], "notes_on_the_results": {"doubts": ["The path's stretches weren't all joined by saddles' own descents, so it may have a further hump."]}}], "run_times": ["r²SCAN+rVV10 relaxation of the film alone, in VASP, 5 runs (110 atoms): 235 to 318 s each on 16 vCPUs (AMD EPYC, Intel Xeon).", "a search for the reaction's paths with the learned potential PET-MAD and D3(BJ), 27 runs (112 to 113 atoms): 929 to 20,558 s each on 8 vCPUs (AMD EPYC, Intel Xeon).", "a search for the reaction's paths with the learned potential PET-MAD and D3(BJ), 3 runs (113 atoms): 3,620 to 5,134 s each on 32 vCPUs (AMD EPYC).", "a search from other gases' saddles with the learned potential PET-MAD and D3(BJ), 10 runs (112 atoms): 347 to 5,669 s each on 8 vCPUs (AMD EPYC, Intel Xeon).", "a search for the ways between a path's saddles with the learned potential PET-MAD and D3(BJ) (112 atoms): 64 s on 8 vCPUs (Intel Xeon).", "r²SCAN+rVV10 search for the saddle and its two sides, in VASP, with the learned potential PET-MAD choosing the steps, 7 runs (112 atoms): 1,452 to 3,122 s each on 16 vCPUs (AMD EPYC, Intel Xeon).", "r²SCAN+rVV10 relaxation of the products, in VASP, with the learned potential PET-MAD choosing the steps, 7 runs (112 atoms): 174 to 1,012 s each on 16 vCPUs (Intel Xeon).", "single points in r²SCAN+rVV10, then rev-vdW-DF2, then r²SCAN, then PBE0-D3(BJ), in VASP, 27 runs (2 to 112 atoms): 176 to 1,911 s each on 16 vCPUs (AMD EPYC, Intel Xeon).", "r²SCAN+rVV10 vibrations of the reacting atoms, by finite differences, in VASP, 28 runs (110 to 112 atoms): 506 to 2,725 s each on 16 vCPUs (AMD EPYC, Intel Xeon).", "r²SCAN+rVV10 single points with no spin, opposed spins and as a triplet, in VASP, 14 runs (112 atoms): 492 to 2,599 s each on 16 vCPUs (AMD EPYC, Intel Xeon).", "r²SCAN+rVV10 relaxation of the film once the gas is taken out, in VASP, with the learned potential PET-MAD choosing the steps, 7 runs (110 atoms): 246 to 605 s each on 16 vCPUs (AMD EPYC, Intel Xeon).", "r²SCAN+rVV10 relaxation and vibrations of the free gas, in VASP (2 atoms): 303 s on 16 vCPUs (Intel Xeon)."]}